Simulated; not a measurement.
{"material": "amorphous Si₅₃Al₄₀Zr₇ oxide", "family": "silicate glasses and oxynitrides", "design": {"base": "Si", "second": "Al", "second_percent": 40, "third": "Zr", "third_percent": 7, "fourth": null, "fourth_percent": 0, "nitrogen": 0}, "nominal_atomic_percent": {"Al": 14.29, "O": 64.29, "Si": 18.93, "Zr": 2.5}, "method": "One cell of this glass, which learned potentials quenched from the melt and DFT then relaxed. One cell's values scatter about the glass's. Springs kept the hot anions from pairing. So fast a quench leaves more disorder than a real glass has, and the composition may really crystallise or unmix. VASP then calculated the cells in r²SCAN+rVV10 at one k-point, without spin. A cell counts as relaxed if no force is over 0.15 eV/Å. A learned potential proposes how the ions follow a strain or a field, and directions in which it slides are pinned. That can leave one cell's modulus a fifth too high. The moduli are Voigt's averages, an upper bound. Neighbours are counted within 1.32 times the cation's usual distance to its three nearest anions, and their means are over the cations. The mean bond length averages each kind of bond's median. The formation energy is from the elements' crystals and molecules, whose runs had their own cutoff and k-meshes, with no correction. The electrons' responses are plain r²SCAN's. The spectrum is of independent electrons on a finer mesh, with the empty bands raised by HSE06's shift. Tauc's line is fitted where α is 30,000 to 200,000 per cm, and no gap is given where it ends well below the cells' lowest transitions. The index is at 633 nm, from ε∞ in a finite field, with that spectrum's dispersion.", "check_against_measurements": {"summary": "Against measurements on dense films and bulk glasses of oxides and oxynitrides, this method's mean error, and its root-mean-square error in a change, were: density 1% low and 5% (45 cases); Young's modulus 18% low and 21% (29 cases); index 1% high and 3% (34 cases); dielectric constant κ 3% low and 37% (76 cases); Tauc gap 13% low and 23% (31 cases, and 1 with no value). Over amorphous materials of all sorts, they were 1% high and 2% for 50 bond lengths, and 1% high and 13% for 53 coordination numbers. No formation energy or thermal conductivity was compared.", "properties": {"density": {"bar": "met", "least_change_taken_as_resolved": "12%"}, "Young's modulus": {"bar": "missed, with an error in a change of 21% (23% among films), against a bar of 11% and 64% for predicting no change", "least_change_taken_as_resolved": "26%"}, "refractive index": {"bar": "missed, with an error in a change of 4.1% among films, against a bar of 3.5% and 19% for predicting no change", "least_change_taken_as_resolved": "7%"}, "dielectric constant κ": {"bar": "missed, with an error in a change of 37% (45% among films), against a bar of 15% and 90% for predicting no change", "least_change_taken_as_resolved": "57%"}, "Tauc gap": {"bar": "missed, with an error in a change of 23%, against a bar of 9% and 39% for predicting no change", "least_change_taken_as_resolved": "26%"}, "mean bond length": {"bar": "missed, with an error in a change of 2.7% among films, against a bar of 2% and 22% for predicting no change", "least_change_taken_as_resolved": "4%"}, "mean coordination number": {"bar": "missed, with an error in a change of 13% (15% among films), against a bar of 10% and 69% for predicting no change", "least_change_taken_as_resolved": "17%"}}}, "atoms_in_the_cell": {"Al": 14, "O": 63, "Si": 19, "Zr": 2}, "density_g_per_cm3": 2.489, "youngs_modulus_gpa": 73.656, "mean_coordination": 4.2, "mean_bond_length_angstrom": 1.72, "formation_energy_ev_per_atom": -3.053, "bulk_modulus_gpa": 46.787, "shear_modulus_gpa": 29.757, "failures": [], "structure_from_the_learned_potential": {"cubic_cell_side_angstrom": 11.226, "positions_angstrom": {"Al": [[2.894, 9.476, 2.362], [5.956, 9.398, 10.562], [10.272, 0.269, 6.745], [8.546, 8.172, 10.203], [7.363, 10.767, 5.984], [11.212, 9.985, 4.04], [0.803, 8.512, 9.174], [4.502, 0.346, 0.323], [6.804, 1.646, 2.334], [9.553, 1.546, 4.196], [6.943, 3.196, 4.564], [2.813, 4.469, 7.098], [2.515, 10.957, 8.947], [10.482, 0.158, 1.559]], "O": [[8.419, 1.107, 9.861], [8.935, 7.604, 0.698], [1.398, 9.678, 3.153], [2.066, 5.936, 6.752], [1.636, 9.544, 7.845], [1.264, 0.799, 8.444], [9.989, 9.709, 1.621], [3.015, 10.675, 5.795], [1.988, 7.258, 10.033], [0.552, 0.034, 0.423], [0.057, 2.981, 9.334], [10.475, 0.269, 3.362], [5.443, 10.1, 0.883], [6.601, 2.838, 6.194], [8.331, 7.15, 4.019], [7.756, 9.743, 9.909], [6.644, 11.195, 2.856], [1.736, 8.404, 5.514], [4.435, 8.68, 10.033], [9.603, 1.503, 0.996], [9.882, 5.042, 8.36], [4.144, 1.855, 6.157], [0.237, 7.414, 1.455], [8.521, 7.238, 8.801], [10.365, 8.561, 4.723], [10.585, 2.956, 4.153], [9.458, 6.82, 6.34], [3.019, 10.972, 1.352], [6.775, 7.824, 11.039], [5.715, 11.069, 5.535], [4.475, 9.42, 3.159], [10.526, 8.574, 10.382], [5.456, 2.063, 8.409], [8.03, 2.157, 3.601], [9.494, 5.033, 2.866], [4.79, 1.634, 1.479], [7.253, 6.052, 1.954], [9.513, 10.638, 8.077], [4.491, 4.23, 7.163], [2.648, 4.696, 0.747], [9.037, 3.56, 10.518], [7.203, 2.232, 0.751], [0.23, 5.489, 4.556], [1.767, 2.175, 1.11], [1.796, 3.192, 7.425], [6.929, 8.64, 2.336], [7.271, 4.837, 4.343], [11.15, 7.404, 8.015], [4.096, 10.969, 8.136], [3.04, 0.792, 10.455], [5.675, 2.702, 3.435], [7.944, 9.116, 5.821], [10.718, 1.905, 6.976], [8.895, 0.485, 5.589], [0.346, 10.627, 5.786], [1.992, 9.641, 10.15], [5.647, 0.026, 10.119], [0.723, 4.354, 2.276], [2.904, 8.167, 1.049], [11.097, 5.254, 10.645], [3.134, 3.281, 2.973], [3.82, 0.858, 3.843], [6.947, 11.145, 7.883]], "Si": [[8.255, 11.025, 8.977], [8.926, 8.004, 5.23], [4.25, 2.11, 2.943], [3.004, 8.457, 10.689], [1.969, 0.691, 0.503], [9.693, 6.601, 7.963], [10.295, 4.181, 9.712], [5.85, 9.859, 2.467], [0.676, 2.227, 8.022], [8.572, 2.122, 11.166], [4.223, 0.431, 5.369], [5.204, 2.801, 6.967], [1.75, 9.829, 6.24], [2.087, 3.59, 1.781], [5.435, 0.471, 8.567], [7.36, 7.506, 1.306], [10.403, 8.414, 0.832], [10.839, 4.4, 3.531], [8.096, 5.707, 3.331]], "Zr": [[0.61, 6.862, 5.9], [1.295, 6.101, 0.404]]}}, "structure_relaxed_by_dft": {"cubic_cell_side_angstrom": 11.193, "positions_angstrom": {"Al": [[2.879, 9.445, 2.355], [5.943, 9.367, 10.534], [10.256, 0.274, 6.742], [8.503, 8.119, 10.184], [7.348, 10.737, 5.965], [11.187, 9.97, 4.045], [0.784, 8.481, 9.146], [4.495, 0.348, 0.321], [6.781, 1.645, 2.329], [9.53, 1.543, 4.19], [6.94, 3.185, 4.567], [2.811, 4.466, 7.07], [2.508, 10.92, 8.918], [10.437, 0.158, 1.554]], "O": [[8.395, 1.113, 9.825], [8.9, 7.553, 0.71], [1.376, 9.665, 3.119], [2.049, 5.925, 6.742], [1.635, 9.501, 7.826], [1.252, 0.787, 8.404], [9.902, 9.691, 1.588], [3.009, 10.651, 5.782], [1.973, 7.238, 9.993], [0.536, 0.023, 0.413], [0.074, 2.974, 9.33], [10.436, 0.264, 3.353], [5.435, 10.074, 0.886], [6.609, 2.803, 6.195], [8.341, 7.137, 3.963], [7.739, 9.707, 9.891], [6.632, 11.163, 2.861], [1.741, 8.382, 5.47], [4.422, 8.656, 10.005], [9.59, 1.523, 0.988], [9.868, 5.012, 8.308], [4.139, 1.858, 6.144], [0.227, 7.398, 1.49], [8.478, 7.197, 8.774], [10.335, 8.557, 4.72], [10.572, 2.943, 4.135], [9.415, 6.792, 6.301], [3.015, 10.927, 1.334], [6.748, 7.791, 11.013], [5.705, 11.038, 5.519], [4.452, 9.387, 3.16], [10.485, 8.528, 10.354], [5.443, 2.061, 8.4], [8.012, 2.152, 3.589], [9.46, 5.0, 2.825], [4.783, 1.634, 1.481], [7.199, 6.004, 1.957], [9.509, 10.591, 8.068], [4.489, 4.231, 7.13], [2.657, 4.69, 0.734], [9.003, 3.57, 10.481], [7.173, 2.224, 0.743], [0.226, 5.485, 4.52], [1.765, 2.162, 1.104], [1.806, 3.186, 7.407], [6.9, 8.602, 2.344], [7.291, 4.827, 4.383], [11.101, 7.386, 7.979], [4.089, 10.927, 8.108], [3.034, 0.79, 10.413], [5.663, 2.711, 3.44], [7.903, 9.082, 5.796], [10.668, 1.922, 6.969], [8.875, 0.481, 5.581], [0.352, 10.605, 5.778], [1.976, 9.619, 10.126], [5.639, 0.026, 10.093], [0.719, 4.35, 2.246], [2.884, 8.135, 1.048], [11.061, 5.274, 10.605], [3.118, 3.286, 2.972], [3.806, 0.862, 3.83], [6.937, 11.108, 7.857]], "Si": [[8.243, 10.985, 8.959], [8.895, 7.981, 5.2], [4.239, 2.12, 2.94], [2.99, 8.432, 10.652], [1.956, 0.678, 0.491], [9.647, 6.57, 7.923], [10.271, 4.182, 9.681], [5.831, 9.827, 2.472], [0.676, 2.229, 8.004], [8.547, 2.132, 11.127], [4.216, 0.435, 5.353], [5.202, 2.799, 6.957], [1.754, 9.794, 6.225], [2.085, 3.584, 1.763], [5.427, 0.465, 8.542], [7.324, 7.461, 1.315], [10.358, 8.382, 0.841], [10.808, 4.387, 3.5], [8.076, 5.68, 3.318]], "Zr": [[0.601, 6.849, 5.875], [1.298, 6.098, 0.423]]}}, "run_times": ["melt and quench on the learned potential PET-MAD-S 1.6 (with VASP's single points, to correct its pressure), 6 runs (98 to 101 atoms): 3,912 to 7,544 s each on 4 vCPUs (AMD EPYC, Intel Xeon).", "r²SCAN+rVV10 relaxation in VASP, 6 runs (98 to 101 atoms): 242 to 711 s each on 16 vCPUs (AMD EPYC, Intel Xeon).", "r²SCAN response to a field in VASP, 4 runs (98 to 101 atoms): 1,138 to 1,677 s each on 16 vCPUs (AMD EPYC).", "r²SCAN+rVV10 force constants in VASP, 4 runs (98 to 101 atoms): 432 to 666 s each on 16 vCPUs (AMD EPYC, Intel Xeon).", "r²SCAN+rVV10 elastic constants in VASP, 6 runs (98 to 101 atoms): 677 to 1,102 s each on 16 vCPUs (AMD EPYC, Intel Xeon).", "HSE06 levels in VASP, 4 runs (98 to 101 atoms): 139 to 160 s each on 16 vCPUs (AMD EPYC).", "r²SCAN optical spectrum in VASP, 4 runs (98 to 101 atoms): 540 to 703 s each on 16 vCPUs (AMD EPYC).", "r²SCAN response to a field in VASP (again, by damped steps, as the Born charges had missed their sum rule) (98 atoms): 1,659 s on 16 vCPUs (AMD EPYC)."]}